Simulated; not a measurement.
{"formula": "AlAsO3", "space_group": "R-3", "property": "electric field gradients and quadrupole couplings", "method": {"name": "r²SCAN+rVV10", "program": "dft", "known_error": "In our tests on 74 crystals, 83 quadrupole couplings of various elements lay typically 10% from the measured ones, and within 25% four times in five, though small ones can be far off."}, "notes": ["The gradients are for atoms at rest. Vzz is the tensor's principal value of largest size. A coupling is the size of eQVzz/h, for the isotope's tabulated quadrupole moment Q (Stone, IAEA, INDC(NDS)-0833, 2021).", "The remaining notes are on the crystal's structure and ground state.", "The gap in r²SCAN+rVV10 is typically 20 to 30% too narrow, by our tests."], "structure": {"cell": {"a": 4.748, "c": 18.953}, "sites": [["Al", "6c", 0, 0, 0.1668], ["As", "6c", 0, 0, 0.4013], ["O", "18f", 0.0004, 0.3375, 0.5548]], "relaxed_in": "r²SCAN+rVV10", "starting_structure": "a calculated one from the Alexandria database"}, "values": {"sites": {"Al": {"Vzz_1e21_V_per_m2": 0.32, "asymmetry": 0.0, "isotope": "27Al", "quadrupole_coupling_size_MHz": 1.12, "highest_NQR_line_MHz": 0.336}, "As": {"Vzz_1e21_V_per_m2": -27.9, "asymmetry": 0.0, "Vzz_axis": "along c", "isotope": "75As", "quadrupole_coupling_size_MHz": 210, "highest_NQR_line_MHz": 105}, "O": {"Vzz_1e21_V_per_m2": 10.9, "asymmetry": 0.54, "isotope": "17O", "quadrupole_coupling_size_MHz": 6.75, "highest_NQR_line_MHz": 1.93}}}, "ground_state": {"method": "r²SCAN+rVV10", "program": "dft", "energy_above_hull_meV_per_atom": 1, "magnetic_order": "none"}, "notes_on_the_results": {"notes": ["By Löwdin's projections, As's p orbital along the axis of Vzz holds 1.01 electrons, and the two across it 0.54 each on average. These counts move charge from anions to cations, so they compare only between sites with like neighbours, and to about 0.03 electron. In our tests such counts followed large changes of a gradient, but not always those of about 10%."]}, "run_times": {"this_property": ["r²SCAN+rVV10 single point with electric field gradients (10 atoms, 320 k-points): 8 s on 4 vCPUs (AMD EPYC).", "r²SCAN+rVV10 single point (10 atoms, 320 k-points): 8 s on 4 vCPUs (AMD EPYC).", "Together these used 64 vCPU-seconds."]}}